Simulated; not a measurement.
{"formula": "CdGa2SeS3", "space_group": "P1", "property": "relaxed structure and formation energy", "method": {"name": "r²SCAN", "program": "dft", "known_error": "On compounds other than oxides and halides in our tests, it missed measured formation enthalpies by 0.06 eV per atom and volumes by 1.6% on average. Its competing phases and elements may have used any of our builds. Put on one zero, their energies agreed within 0.13 meV per atom in nine of ten, but about one magnetic run in fifty ended in another state."}, "notes": ["A learned potential took the relaxation's first steps, and DFT finished it. No distortion of lower symmetry was looked for, except any that an order of spins or orbitals brings, so the crystal may be unstable against one.", "The hull is built from a list of measured and predicted phases of these elements, in the same method. Most of those were relaxed by a learned potential and then loosely by DFT, which in a few left the potential's cell as it was.", "A label such as Ga1 counts that element's sites, in the structure's order.", "The formation energy is relative to hcp Cd, α-Ga, trigonal Se and orthorhombic S₈.", "Our list of phases has no other structure of this formula, so none was compared.", "The gap in r²SCAN is typically 20 to 30% too narrow, by our tests."], "values": {"formation_energy_eV_per_atom": -0.819, "energy_above_hull_meV_per_atom": 3, "cohesive_energy_eV_per_atom": 3.41, "band_gap_eV": 2.47, "gap_is_direct": true, "least_direct_gap_eV": 2.47, "density_g_per_cm3": 4.28, "volume_Å3_per_atom": 23.66, "magnetic_order": "none", "dimensions_of_bonding": 3, "is_polar": true, "nearest_neighbours_Å": {"Ga–S": 2.28, "Ga–Se": 2.41, "Cd–S": 2.54}, "neighbours": {"Cd": "3 S (1 at 2.54 and 2 at 2.55 Å) and 1 Se at 2.64 Å [CdS₃Se tetrahedron, angles 104 to 115°]", "Ga1 and Ga2": "3 S at 2.28 to 2.29 Å and 1 Se at 2.41 Å [GaS₃Se tetrahedron, angles 104 to 119°]", "Se": "2 Ga at 2.41 Å and 1 Cd at 2.64 Å", "S1, S2 and S3": "2 Ga at 2.28 to 2.29 Å (112° apart) and 1 Cd at 2.54 to 2.55 Å"}, "shortest_distances_of_other_pairs_Å": {"Ga–Ga": 3.79, "Cd–Ga": 3.8}, "lowest_mixture_of_other_formulas": [{"formula": "CdGa2S4", "space_group": "I-4", "share_of_atoms": 0.75, "formation_energy_eV_per_atom": -0.846, "structure_is_from": "the Materials Project"}, {"formula": "CdGa2Se4", "space_group": "I-4", "share_of_atoms": 0.25, "formation_energy_eV_per_atom": -0.75, "structure_is_from": "the Materials Project"}], "energy_above_that_mixture_meV_per_atom": 3}, "structure": {"cell": {"a": 5.618, "b": 5.691, "c": 6.484, "alpha": 114.97, "beta": 115.03, "gamma": 90.74}, "sites": [["Cd", "1a", 0, 0, 0], ["Ga", "1a", 0.2384, 0.7434, 0.4906], ["Ga", "1a", 0.4916, 0.5056, 0.9968], ["Se", "1a", 0.5932, 0.1367, 0.7113], ["S", "1a", 0.1325, 0.6037, 0.7305], ["S", "1a", 0.3908, 0.4102, 0.2638], ["S", "1a", 0.8625, 0.8572, 0.2643]], "relaxed_in": "r²SCAN", "before_relaxation": {"source": "a calculated one from the Open Quantum Materials Database", "space_group": "P1", "cell": {"a": 5.65, "b": 5.723, "c": 6.528, "alpha": 114.69, "beta": 114.82, "gamma": 90.94}, "sites": [["Cd", "1a", 0, 0, 0], ["Ga", "1a", 0.2372, 0.7437, 0.4924], ["Ga", "1a", 0.4919, 0.5074, 0.9995], ["Se", "1a", 0.5941, 0.1384, 0.7124], ["S", "1a", 0.1295, 0.6015, 0.7316], ["S", "1a", 0.3915, 0.4106, 0.2677], ["S", "1a", 0.8618, 0.8601, 0.2676]]}}, "notes_on_the_results": {"notes": ["Through its 1 Se and 3 S, Cd shares corners with 8 Ga. Through its 1 Se and 3 S, each Ga shares corners with 4 Cd and 4 Ga (Ga–S/Se–Ga 110 to 112°).", "No moments survive from a start with parallel spins.", "The band gap is direct, at Γ."]}, "run_times": {"relaxation_and_ground_state": ["The learned potential PET-MAD, first guess at the structure, which DFT may not use (7 atoms): 14 s on 4 vCPUs (AMD EPYC).", "r²SCAN single point (7 atoms, 4×4×4 k-mesh, spin-polarised): 32 s on 4 vCPUs (Intel Xeon).", "r²SCAN single point (7 atoms, 280 k-points): 15 s on 16 vCPUs (Intel Xeon).", "r²SCAN relaxation (7 atoms, 4×4×4 k-mesh, 5 steps): 26 s on 4 vCPUs (Intel Xeon).", "r²SCAN single point with band energies (7 atoms, 4×4×4 k-mesh, bands at 245 k-points): 21 s on 16 vCPUs (Intel Xeon).", "r²SCAN single point with band energies, 3 runs (7 atoms, 4×4×4 k-mesh): from 15 s (bands at 22 k-points) to 24 s (bands at 15 k-points) on 4 vCPUs (Intel Xeon), summing to 63 s.", "Together these used 19 vCPU-minutes."]}}